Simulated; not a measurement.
{"material": "CoSi₂ on c-BN(001)", "family": "contacts to nitride semiconductors", "design": {"semiconductor": "c-BN", "face": "(001)", "contact": "CoSi2"}, "name": "CoSi₂ on c-BN(001)", "semiconductor": "c-BN", "semiconductor_face": "(001)", "contact": "CoSi2", "contact_structure": "fluorite type", "contact_space_group": "Fm-3m", "spin": "none, so any magnetic order is left out", "terminating_element": null, "segregated_element": null, "method": "Periodic cells of alternating semiconductor and contact, each with two interfaces and its own orientation of the contact, which takes the strain. The learned potential PET-MAD chose each cell's endings and arrangement. Our DFT code then relaxed all but the semiconductor's middle in r²SCAN (PAW, 480 eV). A barrier joins r²SCAN's Fermi level to the bulk's HSE06 band edges through the electrostatic potential in that middle, with spin–orbit coupling in the valence edge. It and the interface energy are means of the cell's two interfaces. The interface energy is against the bulk semiconductor and the strained contact, whose strain energy is the learned potential's, at the chemical potentials given, which are in the middle of any range that is left free, and against the pure element for any added atoms. That with no reservoir has each cell at the potentials that favour it least, of those that the two crystals allow. A relaxation has settled once its forces are under 0.12 eV/Å and the next step promises under 0.03 eV, or once they are under 0.35 eV/Å and two steps have gained under 0.03 eV.", "check_against_measurements": {"summary": "This method failed its comparison with measurements on such contacts. Against published electron barriers of 13 contacts on GaN and AlN, it was 1.16 eV off (root mean square), though studies of n-type and p-type layers differ by more than that among themselves. Within one study, the difference between two contacts was 1.00 eV off, which is worse than the 0.42 eV of predicting none. AlGaN₂, BN, most compounds and interface energies are unchecked. That comparison came before the search was made to favour stoichiometric faces, and a rerun of most of its cases was still worse than predicting none. The calculated gaps of GaN and AlN are 3.15 and 5.61 eV, against a measured 3.43 (Liu et al., MRS Proceedings) and 6.02 (Physical Review B 82, 075208, 2010). So these values are this method's, and aren't known to be a real contact's.", "properties": {}}, "notes": ["every interface is clean and at 0 K; the search lets the outer 3 to 4 Å of each crystal mix, which for a reactive metal can take up most or all of the contact, as that may be only 11 Å thick", "the search is short and can miss the lowest arrangement, and the barriers have no image lowering or band bending", "the k-mesh is shifted to leave out the zone's centre, so states at a band's very edge aren't sampled; a negative barrier means that the Fermi level lies in the band, and its size is rough", "VASP supplied the band edges' small steps from the k-mesh to the true extrema, and the spin–orbit shift", "in choosing the cells, any more or less N than a stoichiometric face has was priced at whichever end of the semiconductor's range of chemical potentials favours it least"], "caution": "Some of these results are doubtful; see the notes after them.", "electron_barrier_eV": 3.09, "hole_barrier_eV": 2.7, "hse06_band_gap_eV": 5.78, "interface_energy_J_per_m2": 3.26, "interface_energy_with_no_reservoir_J_per_m2": 4.07, "values_are": "means over the cells", "cells_without_a_result": 0, "barrier_standard_error_eV": 0.19, "barrier_standard_error_is": "from the 0.27 eV by which such a contact's cells usually scatter", "chemical_potentials_against_the_elements_eV": {"B": -1.32, "N": -1.32, "Co": -0.62, "Si": -0.31}, "cells": [{"contact_face": "(110)", "contact_strains_percent": [2.0, -3.9], "area_angstrom2": 39.2, "formula": "B54Co14N54Si28", "electron_barrier_eV": 3.01, "hole_barrier_eV": 2.78, "interface_energy_J_per_m2": 4.3, "rough_electron_barriers_at_the_semiconductors_upper_and_lower_faces_from_the_field_in_its_middle_eV": [3.22, 2.79], "k_mesh": [6, 4, 1], "largest_force_eV_per_angstrom": 0.327, "relaxation_settled": false, "thickest_mixed_layer_angstrom": 0.0, "contact_atoms": 42, "contact_atoms_over_3.6_angstrom_from_the_semiconductors": 22, "structure_from_the_learned_potential": {"lattice_angstrom": [[5.11, 0.0, 0.0], [0.0, 7.665, 0.0], [0.437, 3.48, 29.862]], "species": ["Si", "Si", "Si", "Si", "Co", "Co", "Si", "Si", "Co", "Co", "Si", "Si", "N", "N", "N", "B", "B", "B", "B", "B", "B", "N", "N", "N", "N", "N", "N", "B", "B", "B", "B", "B", "B", "N", "N", "N", "N", "N", "N", "B", "B", "B", "B", "B", "B", "N", "N", "N", "N", "N", "N", "B", "B", "B", "B", "B", "B", "N", "N", "N", "N", "N", "N", "B", "B", "B", "B", "B", "B", "N", "N", "N", "N", "N", "N", "B", "B", "B", "B", "B", "B", "N", "N", "N", "N", "N", "N", "B", "B", "B", "B", "B", "B", "N", "N", "N", "N", "N", "N", "B", "B", "B", "B", "B", "B", "N", "N", "N", "N", "N", "N", "B", "B", "B", "B", "B", "B", "N", "N", "N", "Co", "Si", "Si", "Co", "Si", "Si", "Si", "Si", "Co", "Co", "Si", "Si", "Co", "Co", "Si", "Si", "Si", "Si", "Co", "Co", "Si", "Si", "Si", "Si", "Co", "Co", "Si", "Si", "Si", "Si"], "cartesian_positions_angstrom": [[3.66, 2.924, -11.239], [3.671, 6.729, -11.149], [1.113, 2.977, -11.161], [1.112, 6.679, -11.107], [4.975, 0.995, -11.089], [4.918, 4.808, -11.054], [1.298, 1.044, -9.463], [3.781, 1.157, -9.324], [2.408, 6.616, -9.225], [2.394, 2.931, -9.237], [3.665, 4.834, -9.169], [1.043, 4.794, -9.099], [3.912, 2.561, -8.113], [3.768, 7.627, -8.067], [1.258, 0.025, -8.036], [5.082, 7.579, -7.264], [4.84, 5.068, -7.226], [2.534, 0.022, -7.179], [2.685, 2.578, -7.182], [2.946, 5.14, -7.106], [4.901, 2.552, -7.078], [5.102, 6.354, -6.336], [2.564, 3.856, -6.34], [-0.002, 1.275, -6.327], [0.002, 3.813, -6.325], [2.572, 6.384, -6.303], [2.543, 1.31, -6.3], [1.278, 6.356, -5.426], [1.281, 3.842, -5.413], [1.273, 1.289, -5.405], [3.822, 1.281, -5.386], [3.846, 6.396, -5.389], [3.831, 3.83, -5.357], [1.27, -0.008, -4.531], [1.271, 2.561, -4.512], [1.278, 5.104, -4.513], [3.839, 0.002, -4.509], [3.826, 2.555, -4.493], [3.84, 5.113, -4.497], [2.549, -0.003, -3.611], [2.545, 2.556, -3.596], [2.551, 5.111, -3.598], [5.116, 0.002, -3.604], [5.112, 2.558, -3.595], [5.119, 5.108, -3.595], [2.555, 1.278, -2.71], [2.555, 3.832, -2.71], [2.555, 6.387, -2.71], [5.11, 1.278, -2.71], [5.11, 3.832, -2.71], [5.11, 6.387, -2.71], [3.832, 6.387, -1.807], [3.832, 1.278, -1.807], [3.832, 3.832, -1.807], [1.278, 6.387, -1.807], [1.278, 1.278, -1.807], [1.278, 3.832, -1.807], [3.832, 7.665, -0.903], [3.832, 2.555, -0.903], [3.832, 5.11, -0.903], [1.278, 7.665, -0.903], [1.278, 2.555, -0.903], [1.278, 5.11, -0.903], [0.0, 5.11, 0.0], [0.0, 0.0, 0.0], [0.0, 2.555, 0.0], [2.555, 5.11, 0.0], [2.555, 0.0, 0.0], [2.555, 2.555, 0.0], [0.0, 6.387, 0.903], [0.0, 1.278, 0.903], [0.0, 3.832, 0.903], [2.555, 6.387, 0.903], [2.555, 1.278, 0.903], [2.555, 3.832, 0.903], [1.278, 3.832, 1.807], [1.278, 6.387, 1.807], [1.278, 1.278, 1.807], [3.832, 3.832, 1.807], [3.832, 6.387, 1.807], [3.832, 1.278, 1.807], [1.278, 5.11, 2.71], [1.278, 7.665, 2.71], [1.278, 2.555, 2.71], [3.832, 5.11, 2.71], [3.832, 7.665, 2.71], [3.832, 2.555, 2.71], [2.551, 2.553, 3.606], [2.555, 5.103, 3.6], [2.555, 0.006, 3.599], [0.006, 2.542, 3.62], [0.001, 5.096, 3.612], [0.001, 0.004, 3.61], [2.552, 6.386, 4.479], [5.108, 6.383, 4.488], [2.554, 3.82, 4.514], [2.559, 1.286, 4.513], [0.003, 3.81, 4.534], [0.008, 1.279, 4.539], [3.831, 6.388, 5.356], [1.269, 6.383, 5.358], [3.825, 1.277, 5.417], [3.82, 3.825, 5.416], [1.302, 1.261, 5.428], [1.295, 3.829, 5.428], [3.814, 0.007, 6.277], [3.812, 5.099, 6.268], [1.281, 5.137, 6.298], [1.281, 7.623, 6.306], [1.335, 2.545, 6.397], [3.835, 2.551, 6.4], [2.564, 5.45, 7.084], [2.565, 7.3, 7.08], [5.079, 7.59, 7.198], [5.076, 5.176, 7.193], [2.591, 2.538, 7.291], [0.05, 2.547, 7.297], [4.919, 6.382, 8.072], [0.09, 3.924, 8.079], [0.086, 1.173, 8.088], [2.991, 6.378, 8.88], [1.508, 4.368, 9.205], [1.507, 0.735, 9.208], [2.726, 2.551, 9.326], [4.027, 4.338, 9.386], [4.023, 0.762, 9.393], [1.584, 6.383, 10.934], [4.099, 6.384, 11.068], [0.29, 4.519, 11.128], [0.291, 0.581, 11.134], [4.092, 2.552, 11.189], [1.508, 2.554, 11.201], [2.79, 6.389, 12.928], [2.834, 2.555, 13.07], [4.092, 0.626, 13.038], [4.088, 4.489, 13.029], [1.548, 4.462, 13.053], [1.547, 0.653, 13.063], [0.251, 0.634, 14.956], [0.246, 4.478, 14.935], [1.528, 2.56, 14.948], [1.53, 6.389, 14.881], [4.081, 6.392, 14.869], [4.102, 2.554, 14.96], [2.806, 2.558, 16.856], [2.811, 6.397, 16.785], [4.09, 4.473, 16.831], [4.092, 0.656, 16.854], [1.535, 0.648, 16.847], [1.548, 4.478, 16.811]]}, "structure_relaxed_in_r2scan": {"lattice_angstrom": [[5.11, 0.0, 0.0], [0.0, 7.665, 0.0], [0.94, 3.621, 29.936]], "species": ["Si", "Si", "Si", "Si", "Co", "Co", "Si", "Si", "Co", "Co", "Si", "Si", "N", "N", "N", "B", "B", "B", "B", "B", "B", "N", "N", "N", "N", "N", "N", "B", "B", "B", "B", "B", "B", "N", "N", "N", "N", "N", "N", "B", "B", "B", "B", "B", "B", "N", "N", "N", "N", "N", "N", "B", "B", "B", "B", "B", "B", "N", "N", "N", "N", "N", "N", "B", "B", "B", "B", "B", "B", "N", "N", "N", "N", "N", "N", "B", "B", "B", "B", "B", "B", "N", "N", "N", "N", "N", "N", "B", "B", "B", "B", "B", "B", "N", "N", "N", "N", "N", "N", "B", "B", "B", "B", "B", "B", "N", "N", "N", "N", "N", "N", "B", "B", "B", "B", "B", "B", "N", "N", "N", "Co", "Si", "Si", "Co", "Si", "Si", "Si", "Si", "Co", "Co", "Si", "Si", "Co", "Co", "Si", "Si", "Si", "Si", "Co", "Co", "Si", "Si", "Si", "Si", "Co", "Co", "Si", "Si", "Si", "Si"], "cartesian_positions_angstrom": [[3.658, 2.814, -11.264], [3.666, 6.607, -11.122], [1.124, 2.838, -11.206], [1.139, 6.555, -11.088], [4.982, 0.869, -11.116], [4.94, 4.691, -11.058], [1.309, 0.923, -9.495], [3.778, 1.105, -9.342], [2.426, 6.467, -9.16], [2.367, 2.838, -9.293], [3.727, 4.705, -9.159], [1.07, 4.698, -9.08], [3.917, 2.572, -8.129], [3.767, 7.604, -8.065], [1.263, -0.026, -8.035], [5.076, 7.571, -7.274], [4.896, 5.048, -7.236], [2.537, 0.022, -7.184], [2.652, 2.578, -7.217], [2.851, 5.168, -7.178], [4.944, 2.549, -7.121], [5.096, 6.339, -6.336], [2.57, 3.86, -6.358], [-0.002, 1.272, -6.332], [-0.002, 3.809, -6.324], [2.582, 6.39, -6.29], [2.545, 1.316, -6.305], [1.279, 6.356, -5.441], [1.286, 3.846, -5.44], [1.272, 1.288, -5.424], [3.822, 1.282, -5.407], [3.846, 6.39, -5.395], [3.828, 3.834, -5.385], [1.273, -0.007, -4.531], [1.275, 2.565, -4.523], [1.278, 5.103, -4.52], [3.837, 0.006, -4.51], [3.827, 2.559, -4.505], [3.838, 5.107, -4.499], [2.55, -0.002, -3.617], [2.548, 2.556, -3.608], [2.553, 5.108, -3.608], [5.114, 0.001, -3.614], [5.112, 2.559, -3.609], [5.116, 5.107, -3.606], [2.555, 1.278, -2.71], [2.555, 3.832, -2.71], [2.555, 6.387, -2.71], [5.11, 1.278, -2.71], [5.11, 3.832, -2.71], [5.11, 6.387, -2.71], [3.832, 6.387, -1.807], [3.832, 1.278, -1.807], [3.832, 3.832, -1.807], [1.278, 6.387, -1.807], [1.278, 1.278, -1.807], [1.278, 3.832, -1.807], [3.832, 7.665, -0.903], [3.832, 2.555, -0.903], [3.832, 5.11, -0.903], [1.278, 7.665, -0.903], [1.278, 2.555, -0.903], [1.278, 5.11, -0.903], [0.0, 5.11, 0.0], [0.0, 0.0, 0.0], [0.0, 2.555, 0.0], [2.555, 5.11, 0.0], [2.555, 0.0, 0.0], [2.555, 2.555, 0.0], [0.0, 6.387, 0.903], [0.0, 1.278, 0.903], [0.0, 3.832, 0.903], [2.555, 6.387, 0.903], [2.555, 1.278, 0.903], [2.555, 3.832, 0.903], [1.278, 3.832, 1.807], [1.278, 6.387, 1.807], [1.278, 1.278, 1.807], [3.832, 3.832, 1.807], [3.832, 6.387, 1.807], [3.832, 1.278, 1.807], [1.278, 5.11, 2.71], [1.278, 7.665, 2.71], [1.278, 2.555, 2.71], [3.832, 5.11, 2.71], [3.832, 7.665, 2.71], [3.832, 2.555, 2.71], [2.554, 2.552, 3.619], [2.557, 5.113, 3.608], [2.557, -0.001, 3.608], [0.002, 2.555, 3.627], [-0.002, 5.109, 3.61], [-0.002, 0.004, 3.61], [2.545, 6.389, 4.489], [5.104, 6.39, 4.485], [2.556, 3.825, 4.518], [2.551, 1.283, 4.525], [0.002, 3.825, 4.535], [-0.006, 1.285, 4.538], [3.832, 6.386, 5.373], [1.261, 6.383, 5.372], [3.815, 1.278, 5.448], [3.821, 3.834, 5.441], [1.288, 1.272, 5.439], [1.294, 3.837, 5.435], [3.812, -0.004, 6.283], [3.812, 5.111, 6.281], [1.269, 5.143, 6.281], [1.273, 7.626, 6.282], [1.325, 2.555, 6.392], [3.839, 2.559, 6.432], [2.548, 5.367, 7.135], [2.55, 7.384, 7.135], [5.084, 7.591, 7.193], [5.083, 5.184, 7.195], [2.57, 2.575, 7.312], [0.06, 2.554, 7.314], [4.993, 6.389, 8.05], [0.135, 3.922, 8.09], [0.134, 1.185, 8.088], [3.157, 6.386, 8.913], [1.808, 4.364, 8.884], [1.785, 0.717, 8.918], [2.804, 2.546, 9.609], [4.255, 4.296, 9.525], [4.253, 0.8, 9.522], [1.994, 6.38, 11.012], [4.559, 6.382, 11.036], [0.759, 4.435, 11.083], [0.756, 0.66, 11.09], [4.457, 2.549, 11.259], [1.892, 2.549, 11.55], [3.325, 6.39, 12.949], [3.316, 2.552, 13.198], [4.591, 0.626, 13.082], [4.586, 4.481, 13.076], [2.033, 4.513, 13.086], [2.026, 0.602, 13.096], [0.746, 0.639, 14.991], [0.752, 4.5, 14.966], [2.025, 2.569, 15.06], [2.042, 6.397, 14.931], [4.586, 6.396, 14.92], [4.607, 2.577, 15.055], [3.322, 2.566, 16.95], [3.32, 6.401, 16.827], [4.603, 4.481, 16.893], [4.604, 0.66, 16.919], [2.043, 0.66, 16.894], [2.051, 4.483, 16.856]]}}, {"contact_face": "(100)", "contact_strains_percent": [-3.9, -3.9], "area_angstrom2": 26.1, "formula": "B40Co10N44Si20", "electron_barrier_eV": 3.17, "hole_barrier_eV": 2.61, "interface_energy_J_per_m2": 2.22, "k_mesh": [6, 6, 1], "largest_force_eV_per_angstrom": 0.305, "relaxation_settled": true, "thickest_mixed_layer_angstrom": 0.0, "contact_atoms": 30, "contact_atoms_over_3.6_angstrom_from_the_semiconductors": 16, "structure_from_the_learned_potential": {"lattice_angstrom": [[5.11, 0.0, 0.0], [0.0, 5.11, 0.0], [1.293, 1.283, 32.089]], "species": ["Si", "Si", "Si", "Si", "Co", "Co", "Co", "Si", "Si", "Si", "Si", "N", "N", "N", "N", "B", "B", "B", "B", "N", "N", "N", "N", "B", "B", "B", "B", "N", "N", "N", "N", "B", "B", "B", "B", "N", "N", "N", "N", "B", "B", "B", "B", "N", "N", "N", "N", "B", "B", "B", "B", "N", "N", "N", "N", "B", "B", "B", "B", "N", "N", "N", "N", "B", "B", "B", "B", "N", "N", "N", "N", "B", "B", "B", "B", "N", "N", "N", "N", "B", "B", "B", "B", "N", "N", "N", "N", "B", "B", "B", "B", "N", "N", "N", "N", "Si", "Si", "Si", "Si", "Co", "Co", "Co", "Si", "Si", "Si", "Si", "Co", "Co", "Si", "Si", "Si", "Si", "Co", "Co"], "cartesian_positions_angstrom": [[0.038, 0.039, -14.202], [2.512, 0.04, -14.201], [2.512, 2.495, -14.202], [0.037, 2.497, -14.201], [3.828, 3.823, -12.762], [1.274, 3.824, -12.706], [3.828, 1.269, -12.654], [2.534, -0.002, -11.218], [0.016, 2.542, -11.216], [2.532, 2.542, -11.217], [0.014, -0.0, -11.221], [2.574, 3.827, -9.91], [5.093, 3.83, -9.911], [2.527, 1.27, -9.899], [0.03, 1.269, -9.9], [1.278, 3.829, -9.021], [3.834, 1.274, -9.02], [3.835, 3.832, -9.011], [1.278, 1.27, -8.992], [3.838, 0.0, -8.109], [1.282, 2.555, -8.107], [3.836, 2.55, -8.114], [1.281, -0.012, -8.103], [0.004, 2.552, -7.207], [2.56, -0.002, -7.204], [0.005, -0.003, -7.199], [2.561, 2.552, -7.204], [0.004, 1.277, -6.306], [2.563, 1.273, -6.306], [5.116, 3.825, -6.308], [2.557, 3.831, -6.31], [3.839, 1.278, -5.402], [1.283, 3.831, -5.406], [1.284, 1.276, -5.403], [3.837, 3.828, -5.405], [3.834, 2.551, -4.506], [1.282, 2.557, -4.507], [3.837, -0.002, -4.509], [1.28, -0.006, -4.508], [2.561, 2.555, -3.607], [2.559, 0.0, -3.607], [5.113, 2.555, -3.608], [5.114, 0.0, -3.606], [2.555, 3.832, -2.71], [2.555, 1.278, -2.71], [5.11, 3.832, -2.71], [5.11, 1.278, -2.71], [3.832, 1.278, -1.807], [3.832, 3.832, -1.807], [1.278, 1.278, -1.807], [1.278, 3.832, -1.807], [3.832, 2.555, -0.903], [3.832, 5.11, -0.903], [1.278, 2.555, -0.903], [1.278, 5.11, -0.903], [0.0, 0.0, 0.0], [0.0, 2.555, 0.0], [2.555, 0.0, 0.0], [2.555, 2.555, 0.0], [0.0, 1.278, 0.903], [0.0, 3.832, 0.903], [2.555, 1.278, 0.903], [2.555, 3.832, 0.903], [1.278, 3.832, 1.807], [1.278, 1.278, 1.807], [3.832, 3.832, 1.807], [3.832, 1.278, 1.807], [1.278, 5.11, 2.71], [1.278, 2.555, 2.71], [3.832, 5.11, 2.71], [3.832, 2.555, 2.71], [2.556, 2.554, 3.612], [2.556, 0.0, 3.609], [0.001, 2.554, 3.611], [0.0, -0.0, 3.611], [2.554, 3.834, 4.515], [-0.002, 3.831, 4.515], [2.556, 1.274, 4.512], [0.003, 1.277, 4.512], [3.835, 1.277, 5.404], [1.281, 1.279, 5.407], [1.277, 3.83, 5.408], [3.832, 3.832, 5.41], [1.282, 2.554, 6.312], [3.84, 5.11, 6.314], [3.831, 2.554, 6.308], [1.275, -0.001, 6.312], [0.001, 2.553, 7.205], [2.558, 5.107, 7.218], [0.004, 5.109, 7.229], [2.559, 2.553, 7.23], [5.114, 3.804, 8.106], [0.003, 1.302, 8.106], [2.557, 1.257, 8.117], [2.561, 3.847, 8.118], [3.846, 3.813, 9.426], [1.275, 3.813, 9.425], [3.843, 1.294, 9.424], [1.275, 1.294, 9.425], [0.006, 5.109, 10.866], [2.562, 2.551, 10.917], [2.559, 5.106, 10.967], [3.89, 3.79, 12.41], [3.89, 1.315, 12.411], [1.24, 1.315, 12.412], [1.24, 3.79, 12.413], [2.565, 5.109, 13.69], [0.01, 2.553, 13.808], [3.845, 1.252, 15.149], [1.291, 3.853, 15.149], [3.844, 3.854, 15.15], [1.29, 1.253, 15.149], [0.012, 5.108, 16.609], [2.567, 2.552, 16.491]]}, "structure_relaxed_in_r2scan": {"lattice_angstrom": [[5.11, 0.0, 0.0], [0.0, 5.11, 0.0], [1.276, 1.277, 32.106]], "species": ["Si", "Si", "Si", "Si", "Co", "Co", "Co", "Si", "Si", "Si", "Si", "N", "N", "N", "N", "B", "B", "B", "B", "N", "N", "N", "N", "B", "B", "B", "B", "N", "N", "N", "N", "B", "B", "B", "B", "N", "N", "N", "N", "B", "B", "B", "B", "N", "N", "N", "N", "B", "B", "B", "B", "N", "N", "N", "N", "B", "B", "B", "B", "N", "N", "N", "N", "B", "B", "B", "B", "N", "N", "N", "N", "B", "B", "B", "B", "N", "N", "N", "N", "B", "B", "B", "B", "N", "N", "N", "N", "B", "B", "B", "B", "N", "N", "N", "N", "Si", "Si", "Si", "Si", "Co", "Co", "Co", "Si", "Si", "Si", "Si", "Co", "Co", "Si", "Si", "Si", "Si", "Co", "Co"], "cartesian_positions_angstrom": [[0.044, 0.053, -14.212], [2.528, 0.053, -14.212], [2.528, 2.496, -14.212], [0.044, 2.496, -14.212], [3.841, 3.829, -12.792], [1.286, 3.83, -12.69], [3.841, 1.275, -12.661], [2.54, -0.001, -11.228], [0.03, 2.554, -11.227], [2.541, 2.554, -11.226], [0.031, -0.001, -11.228], [2.578, 3.834, -9.918], [5.098, 3.833, -9.916], [2.53, 1.275, -9.914], [0.04, 1.275, -9.914], [1.284, 3.83, -9.033], [3.84, 1.28, -9.038], [3.838, 3.839, -9.026], [1.285, 1.273, -9.006], [3.838, 0.01, -8.124], [1.282, 2.554, -8.118], [3.837, 2.555, -8.126], [1.282, -0.006, -8.116], [0.004, 2.557, -7.22], [2.561, 0.002, -7.219], [0.003, 0.003, -7.219], [2.56, 2.555, -7.222], [-0.0, 1.28, -6.316], [2.555, 1.281, -6.316], [5.109, 3.836, -6.317], [2.56, 3.832, -6.318], [3.832, 1.274, -5.417], [1.28, 3.835, -5.418], [1.277, 1.281, -5.417], [3.834, 3.828, -5.416], [3.832, 2.551, -4.511], [1.277, 2.558, -4.512], [3.832, -0.003, -4.514], [1.277, 0.003, -4.515], [2.553, 2.555, -3.613], [2.554, -0.001, -3.615], [5.11, 2.555, -3.613], [5.11, -0.0, -3.616], [2.555, 3.832, -2.71], [2.555, 1.278, -2.71], [5.11, 3.832, -2.71], [5.11, 1.278, -2.71], [3.832, 1.278, -1.807], [3.832, 3.832, -1.807], [1.278, 1.278, -1.807], [1.278, 3.832, -1.807], [3.832, 2.555, -0.903], [3.832, 5.11, -0.903], [1.278, 2.555, -0.903], [1.278, 5.11, -0.903], [0.0, 0.0, 0.0], [0.0, 2.555, 0.0], [2.555, 0.0, 0.0], [2.555, 2.555, 0.0], [0.0, 1.278, 0.903], [0.0, 3.832, 0.903], [2.555, 1.278, 0.903], [2.555, 3.832, 0.903], [1.278, 3.832, 1.807], [1.278, 1.278, 1.807], [3.832, 3.832, 1.807], [3.832, 1.278, 1.807], [1.278, 5.11, 2.71], [1.278, 2.555, 2.71], [3.832, 5.11, 2.71], [3.832, 2.555, 2.71], [2.554, 2.555, 3.618], [2.555, -0.001, 3.616], [0.001, 2.555, 3.617], [0.001, -0.0, 3.617], [2.561, 3.834, 4.511], [0.002, 3.833, 4.51], [2.555, 1.274, 4.514], [-0.002, 1.277, 4.514], [3.832, 1.278, 5.418], [1.277, 1.278, 5.416], [1.282, 3.832, 5.409], [3.836, 3.831, 5.415], [1.285, 2.556, 6.313], [3.841, 5.111, 6.321], [3.829, 2.554, 6.317], [1.277, -0.002, 6.317], [0.003, 2.555, 7.204], [2.558, 5.11, 7.219], [0.006, 5.109, 7.232], [2.555, 2.555, 7.227], [5.11, 3.803, 8.113], [0.006, 1.305, 8.111], [2.558, 1.261, 8.107], [2.559, 3.848, 8.108], [3.834, 3.809, 9.422], [1.282, 3.808, 9.42], [3.836, 1.295, 9.42], [1.282, 1.296, 9.421], [0.006, 5.106, 10.86], [2.561, 2.551, 10.877], [2.562, 5.106, 10.982], [3.893, 3.791, 12.405], [3.893, 1.311, 12.405], [1.23, 1.311, 12.405], [1.23, 3.791, 12.405], [2.562, 5.106, 13.674], [0.006, 2.552, 13.807], [3.838, 1.253, 15.149], [1.286, 3.85, 15.149], [3.838, 3.85, 15.149], [1.286, 1.253, 15.148], [0.007, 5.106, 16.622], [2.562, 2.551, 16.494]]}}], "notes_on_the_results": {"notes": ["in cell 2 the two interfaces together hold much more N than the semiconductor's formula gives, as the search could add and remove atoms; a real contact with less N to draw on could have another barrier", "the relaxation of cell 1 stopped before it had settled, so those values aren't a fully relaxed interface's", "the search could add or remove atoms at the chemical potentials given, as if from a reservoir, and the interface energy includes what that gained; had the two crystals been their only source, with pure elements left over, the same cells would give 4.07 J/m², or less if those elements reacted in turn"]}, "run_times": ["structure search with the learned potential PET-MAD, 2 runs (114 to 150 atoms): 622 to 1,437 s each on 16 vCPUs (AMD EPYC, Intel Xeon).", "r²SCAN relaxation in our DFT code, 2 runs (114 to 150 atoms): 161 to 475 s each on 16 vCPUs (AMD EPYC).", "r²SCAN single point in our DFT code (150 atoms): 391 s on 16 vCPUs (AMD EPYC).", "r²SCAN single point in our DFT code (114 atoms): 76 s on 16 vCPUs (AMD EPYC)."]}